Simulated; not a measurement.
{"formula": "CaRh4Zn8", "space_group": "I4/mmm", "property": "electric field gradients and quadrupole couplings", "method": {"name": "r²SCAN", "program": "dft", "known_error": "In our tests on 74 crystals, 83 quadrupole couplings of various elements lay typically 10% from the measured ones, and within 25% four times in five, though small ones can be far off."}, "notes": ["The gradients are for atoms at rest. Vzz is the tensor's principal value of largest size. A coupling is the size of eQVzz/h, for the isotope's tabulated quadrupole moment Q (Stone, IAEA, INDC(NDS)-0833, 2021). A site's number counts its element's sites in the structure's order."], "caution": "Some of these results are doubtful; see the notes after them.", "structure": {"cell": {"a": 8.466, "c": 5.605}, "sites": [["Ca", "2a", 0, 0, 0], ["Rh", "8f", 0.25, 0.25, 0.25], ["Zn", "8i", 0.3323, 0, 0], ["Zn", "8j", 0.2702, 0.5, 0]], "relaxed_in": "r²SCAN", "starting_structure": "a calculated one from the Alexandria database"}, "values": {"sites": {"Ca": {"Vzz_1e21_V_per_m2": 2.35, "asymmetry": 0.0, "isotope": "43Ca", "quadrupole_coupling_size_MHz": 2.31, "highest_NQR_line_MHz": 0.496}, "Rh": {"Vzz_1e21_V_per_m2": -12.3, "asymmetry": 0.18}, "Zn1": {"Vzz_1e21_V_per_m2": 9.04, "asymmetry": 0.9, "Vzz_axis": "at right angles to c (along its bonds to Ca and Zn)", "isotope": "67Zn", "quadrupole_coupling_size_MHz": 26.7, "highest_NQR_line_MHz": 7.17}, "Zn2": {"Vzz_1e21_V_per_m2": -8.79, "asymmetry": 0.93, "Vzz_axis": "at right angles to c", "isotope": "67Zn", "quadrupole_coupling_size_MHz": 25.9, "highest_NQR_line_MHz": 6.93}}}, "ground_state": {"method": "r²SCAN", "program": "dft", "energy_above_hull_meV_per_atom": 37, "magnetic_order": "none"}, "notes_on_the_results": {"notes": ["At Ca and Rh, a coarser mesh of k-points may change the gradient by up to a quarter, or by 0.04 × 10²¹ V/m² where it is small.", "Where the asymmetry is near 1, Vzz's sign and axis say little."]}, "run_times": {"this_property": ["r²SCAN single point with electric field gradients (13 atoms, 1,215 k-points): 15 s on 16 vCPUs (AMD EPYC).", "r²SCAN single point with electric field gradients (13 atoms, 500 k-points): 22 s on 4 vCPUs (AMD EPYC).", "Together these used 5.5 vCPU-minutes."]}}